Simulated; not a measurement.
{"formula": "Cu2AuGa", "space_group": "Pmmn", "property": "surface energy and work function", "of": {"face": "(0 0 1)", "termination": "Au, with Ga at 0.21 Å beneath it as cut"}, "method": {"name": "r²SCAN on a slab", "program": "dft", "known_error": "In our r²SCAN tests, work functions were 0.2 eV too low on average and up to 0.7 (37 faces of 16 crystals), and five elements' mean surface energies within 21% of measurement; compounds' are untested."}, "notes": ["The surface stress is rough: in our test on one face of a metal, it went from 0.8 to 1.9 N/m with the mesh and the thickness.", "The cut breaks 17.3 Au–Ga (2.69 Å), 17.3 Cu–Au (2.73 Å) and 17.3 Cu–Ga (2.93 Å) bonds per nm², for the two new faces together.", "The slab is bare and stoichiometric. A learned potential (PET-OMat) chose its cut and starting positions, from which r²SCAN relaxed it. A reconstruction may have been missed, and no other thickness was tried.", "The values leave out spin–orbit coupling."], "values": {"surface_energy_J_per_m2": 0.94, "work_function_eV": 4.65, "tensile_surface_stress_averaged_over_directions_N_per_m": 1.4, "outer_atoms_move_out_from_slab_middle_A": {"Au": -0.2}}, "structure": {"origin_choice": 2, "cell": {"a": 4.28, "b": 5.405, "c": 4.773}, "sites": [["Cu", "4e", 0.25, 0.005, 0.1507], ["Au", "2a", 0.25, 0.25, 0.6498], ["Ga", "2b", 0.25, 0.75, 0.6928]], "relaxed_in": "r²SCAN", "starting_structure": "a calculated one from the Open Quantum Materials Database", "slab": {"atoms": 24, "thickness_A": 14.3, "surface_cell": {"a": 4.28, "b": 5.4, "gamma": 90.0}}}, "ground_state": {"method": "r²SCAN", "program": "dft", "energy_above_hull_meV_per_atom": 6, "magnetic_order": "none"}, "run_times": {"this_property": ["The learned potential PET-OMat, first guess at the structure, which DFT may not use (8 atoms): 9 s on 4 vCPUs (AMD EPYC).", "The learned potential PET-OMat, screening and relaxations of candidate slabs, 3 runs (at most 112 atoms): from 22 s (1 face) to 1.8 min (12 faces) on 16 vCPUs (AMD EPYC), summing to 3.2 min.", "r²SCAN relaxation in a fixed cell, 5 runs (cell with vacuum): from 20 s (24 atoms, 63 k-points, 4 steps) to 2.6 min (48 atoms, 36 k-points, 5 steps) on 16 vCPUs (Intel Xeon), summing to 6.3 min.", "r²SCAN single point, 9 runs: from 13 s (8 atoms, 1,820 k-points) to 3.3 min (48 atoms, 78 k-points, cell with vacuum) on 16 vCPUs, summing to 8.0 min.", "Together these used 4.7 vCPU-hours.", "These runs were for 5 cuts of its faces together."]}}